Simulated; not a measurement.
{"series": "The ions of Ti(NMe2)X2, in the gas", "what_changes": "the ligand X", "about": "These values are gathered from the members' own records, and the series may have further members that aren't given here. A pair of members is compared in the methods that have both. The methods disagree on it if two put it in opposite orders, each by more than any stated margin, and it's otherwise too close to tell if one is within that margin. Signs are counted likewise. A percentage is null where the mean size is within the margin. Agreement between methods doesn't show that they're right.", "quantities": [{"quantity": "the vertical ionisation energy, in eV", "methods_and_checks": ["Single points in PySCF, in a triple-zeta basis with diffuse functions (quadruple zeta for CCSD(T)), on ωB97X-D3(BJ) structures, with a shared spin–orbit shift and, unless the value is vertical, zero-point energy. A member may never have been made. The check that follows covers only the members that are marked as within it. On 24 measured vertical ionisation energies of transition metals' compounds (d⁰ and d¹⁰ halides and oxides, metallocenes and two carbonyls), ωB97M-V is off by a mean of 0.22 eV (2.3%), which passes the limit of 5% that was set beforehand, as do its trends."], "members": [{"member": "TiF2(NMe2) (X = F)", "note": "In the reference determinant of CCSD(T), TiF2(NMe2)⁺ at the neutral's structure is a mixture of spins (⟨S²⟩ is 0.53, against 0.00 for a pure singlet), which makes CCSD(T) less sure.", "ωB97M-V": 7.82, "PBE0-D3(BJ)": 7.7, "r²SCAN-D4": 7.41, "B2GP-PLYP-D3(BJ)": 7.46, "CCSD(T)": 7.8}, {"member": "TiCl2(NMe2) (X = Cl)", "note": "ωB97M-V is 0.38 eV from CCSD(T) for this value, so the main value is unsure. CCSD(T) is unsure, since its triples move it by 0.65 eV for this value.", "ωB97M-V": 7.96, "PBE0-D3(BJ)": 7.77, "r²SCAN-D4": 7.46, "B2GP-PLYP-D3(BJ)": 7.44, "CCSD(T)": 7.58}, {"member": "Ti(NH2)2(NMe2) (X = NH2, amido)", "ωB97M-V": 6.34, "PBE0-D3(BJ)": 6.19, "r²SCAN-D4": 5.95, "B2GP-PLYP-D3(BJ)": 5.93, "CCSD(T)": 6.08}, {"member": "Ti(NMe2)(OH)2 (X = OH, hydroxo)", "ωB97M-V": 6.86, "PBE0-D3(BJ)": 6.72, "r²SCAN-D4": 6.47, "B2GP-PLYP-D3(BJ)": 6.47, "CCSD(T)": 6.58}], "agreement": {"margin": 0.05, "all methods": {"on_each_member's_sign": {"agree": 4, "disagree": 0}, "on_each_pair's_order": {"agree": 5, "disagree": 1}}, "PBE0-D3(BJ) against ωB97M-V": {"on_each_member's_sign": {"agree": 4, "disagree": 0}, "on_each_pair's_order": {"agree": 6, "disagree": 0}, "mean_difference": -0.15, "mean_absolute_difference_as_percent_of_the_mean_size": 2.1, "mean_absolute_difference_in_changes_between_members_as_percent_of_their_mean_size": 3.8}, "r²SCAN-D4 against ωB97M-V": {"on_each_member's_sign": {"agree": 4, "disagree": 0}, "on_each_pair's_order": {"agree": 5, "disagree": 0, "too_close_to_tell": 1}, "mean_difference": -0.423, "mean_absolute_difference_as_percent_of_the_mean_size": 5.8, "mean_absolute_difference_in_changes_between_members_as_percent_of_their_mean_size": 6.0}, "B2GP-PLYP-D3(BJ) against ωB97M-V": {"on_each_member's_sign": {"agree": 4, "disagree": 0}, "on_each_pair's_order": {"agree": 5, "disagree": 0, "too_close_to_tell": 1}, "mean_difference": -0.42, "mean_absolute_difference_as_percent_of_the_mean_size": 5.8, "mean_absolute_difference_in_changes_between_members_as_percent_of_their_mean_size": 8.6}, "CCSD(T) against ωB97M-V": {"on_each_member's_sign": {"agree": 4, "disagree": 0}, "on_each_pair's_order": {"agree": 5, "disagree": 1}, "mean_difference": -0.235, "mean_absolute_difference_as_percent_of_the_mean_size": 3.2, "mean_absolute_difference_in_changes_between_members_as_percent_of_their_mean_size": 18.9}}}, {"quantity": "the adiabatic ionisation energy, in eV", "methods_and_checks": ["Single points in PySCF, in a triple-zeta basis with diffuse functions (quadruple zeta for CCSD(T)), on ωB97X-D3(BJ) structures, with a shared spin–orbit shift and, unless the value is vertical, zero-point energy. A member may never have been made. Each ion has the lowest form that any start reached. Other isomers weren't searched for, and may lie lower. The check that follows covers only the members that are marked as within it. On 23 measured adiabatic ionisation energies of transition metals' compounds (small oxides, carbonyls, Cp compounds and three monofluorides), ωB97M-V is off by a mean of 0.22 eV (2.9%), which passes the limit of 5% that was set beforehand, as do its trends."], "members": [{"member": "TiF2(NMe2) (X = F)", "ωB97M-V": 7.59, "PBE0-D3(BJ)": 7.48, "r²SCAN-D4": 7.27, "B2GP-PLYP-D3(BJ)": 7.32, "CCSD(T)": 7.41}, {"member": "TiCl2(NMe2) (X = Cl)", "ωB97M-V": 7.77, "PBE0-D3(BJ)": 7.61, "r²SCAN-D4": 7.37, "B2GP-PLYP-D3(BJ)": 7.35, "CCSD(T)": 7.48}, {"member": "Ti(NH2)2(NMe2) (X = NH2, amido)", "ωB97M-V": 6.17, "PBE0-D3(BJ)": 6.04, "r²SCAN-D4": 5.87, "B2GP-PLYP-D3(BJ)": 5.86, "CCSD(T)": 6.01}, {"member": "Ti(NMe2)(OH)2 (X = OH, hydroxo)", "ωB97M-V": 6.65, "PBE0-D3(BJ)": 6.53, "r²SCAN-D4": 6.35, "B2GP-PLYP-D3(BJ)": 6.35, "CCSD(T)": 6.47}], "agreement": {"margin": 0.05, "all methods": {"on_each_member's_sign": {"agree": 4, "disagree": 0}, "on_each_pair's_order": {"agree": 5, "disagree": 0, "too_close_to_tell": 1}}, "PBE0-D3(BJ) against ωB97M-V": {"on_each_member's_sign": {"agree": 4, "disagree": 0}, "on_each_pair's_order": {"agree": 6, "disagree": 0}, "mean_difference": -0.13, "mean_absolute_difference_as_percent_of_the_mean_size": 1.8, "mean_absolute_difference_in_changes_between_members_as_percent_of_their_mean_size": 2.8}, "r²SCAN-D4 against ωB97M-V": {"on_each_member's_sign": {"agree": 4, "disagree": 0}, "on_each_pair's_order": {"agree": 6, "disagree": 0}, "mean_difference": -0.33, "mean_absolute_difference_as_percent_of_the_mean_size": 4.7, "mean_absolute_difference_in_changes_between_members_as_percent_of_their_mean_size": 5.6}, "B2GP-PLYP-D3(BJ) against ωB97M-V": {"on_each_member's_sign": {"agree": 4, "disagree": 0}, "on_each_pair's_order": {"agree": 5, "disagree": 0, "too_close_to_tell": 1}, "mean_difference": -0.325, "mean_absolute_difference_as_percent_of_the_mean_size": 4.6, "mean_absolute_difference_in_changes_between_members_as_percent_of_their_mean_size": 8.0}, "CCSD(T) against ωB97M-V": {"on_each_member's_sign": {"agree": 4, "disagree": 0}, "on_each_pair's_order": {"agree": 6, "disagree": 0}, "mean_difference": -0.202, "mean_absolute_difference_as_percent_of_the_mean_size": 2.9, "mean_absolute_difference_in_changes_between_members_as_percent_of_their_mean_size": 6.8}}}, {"quantity": "the adiabatic electron affinity, in eV", "methods_and_checks": ["Single points in PySCF, in a triple-zeta basis with diffuse functions (quadruple zeta for CCSD(T)), on ωB97X-D3(BJ) structures, with a shared spin–orbit shift and, unless the value is vertical, zero-point energy. A member may never have been made. Each ion has the lowest form that any start reached. Other isomers weren't searched for, and may lie lower. The check that follows covers only the members that are marked as within it. On 36 measured adiabatic electron affinities of transition metals' compounds (mostly oxides and carbonyls, with only two halides), ωB97M-V is off by a mean of 0.20 eV (9.8%), which passes the limit of 12% that was set beforehand, as do its trends."], "members": [{"member": "TiF2(NMe2) (X = F)", "note": "The methods disagree on the spin of TiF2(NMe2)⁻: in CCSD(T) the singlet, at the neutral's structure, is 0.12 eV below the relaxed triplet that is given, in electronic energy. In CCSD(T) the vertical affinity is above the adiabatic one, by up to 0.12 eV in electronic energy, which a method's own lowest structures and states couldn't give. These are single points on ωB97X-D3(BJ)'s, so at least one of the two values is poor there. The singlet of TiF2(NMe2)⁻ lies too close to its triplet to be sure of its spin.", "ωB97M-V": 0.51, "PBE0-D3(BJ)": 0.51, "r²SCAN-D4": 0.36, "B2GP-PLYP-D3(BJ)": 0.43}, {"member": "TiCl2(NMe2) (X = Cl)", "ωB97M-V": 1.25, "PBE0-D3(BJ)": 1.15, "r²SCAN-D4": 0.99, "B2GP-PLYP-D3(BJ)": 1.06, "CCSD(T)": 1.05}, {"member": "Ti(NH2)2(NMe2) (X = NH2, amido)", "note": "In ωB97M-V the anion lies above the neutral and a free electron, so it's at best metastable. The methods disagree on the spin of Ti(NH2)2(NMe2)⁻: the triplet is lower in PBE0-D3(BJ) and B2GP-PLYP-D3(BJ), by up to 0.10 eV. The relaxed Ti(NH2)2(NMe2)⁻ is taken as the singlet in every method. In ωB97M-V, Ti(NH2)2(NMe2)⁻ is a mixture of spins (⟨S²⟩ is 0.36, against 0.00 for a pure singlet), and no energy is corrected for that.", "ωB97M-V": -0.08, "PBE0-D3(BJ)": -0.17, "r²SCAN-D4": -0.11, "B2GP-PLYP-D3(BJ)": -0.2, "CCSD(T)": -0.05}, {"member": "Ti(NMe2)(OH)2 (X = OH, hydroxo)", "note": "The methods disagree on the spin of Ti(NMe2)(OH)2⁻: the triplet is lower in PBE0-D3(BJ), by up to 0.04 eV. The relaxed Ti(NMe2)(OH)2⁻ is taken as the singlet in every method.", "ωB97M-V": 0.05, "PBE0-D3(BJ)": -0.05, "r²SCAN-D4": 0.03, "B2GP-PLYP-D3(BJ)": 0.06, "CCSD(T)": 0.2}]}, {"quantity": "the peak of the total cross section for ionisation by electrons, in Å²", "methods_and_checks": ["The binary-encounter-Bethe (BEB) model, on PySCF's Hartree–Fock orbitals with its threshold moved to DFT's ionisation energy, or on G₀W₀'s levels from ωB97X-D3(BJ). Both have core potentials beyond Ne. On 1 measured peak cross section of a transition metal's compound, BEB on Hartree–Fock's levels is off by 0.30 Å² (2.0%), but that is too few to judge."], "members": [{"member": "TiF2(NMe2) (X = F)", "BEB on Hartree–Fock's levels": 12.2, "BEB on G₀W₀'s levels": 14.1}, {"member": "TiCl2(NMe2) (X = Cl)", "BEB on Hartree–Fock's levels": 16.7, "BEB on G₀W₀'s levels": 18.9}, {"member": "Ti(NH2)2(NMe2) (X = NH2, amido)", "BEB on Hartree–Fock's levels": 16.8, "BEB on G₀W₀'s levels": 19.1}, {"member": "Ti(NMe2)(OH)2 (X = OH, hydroxo)", "BEB on Hartree–Fock's levels": 14.9, "BEB on G₀W₀'s levels": 17.2}], "agreement": {"BEB on G₀W₀'s levels against BEB on Hartree–Fock's levels": {"on_each_member's_sign": {"agree": 4, "disagree": 0}, "on_each_pair's_order": {"agree": 6, "disagree": 0}, "mean_difference": 2.17, "mean_absolute_difference_as_percent_of_the_mean_size": 14.4, "mean_absolute_difference_in_changes_between_members_as_percent_of_their_mean_size": 8.3}}}, {"quantity": "the mean static electronic polarisability, in Å³", "methods_and_checks": ["ωB97M-V without its VV10 term, in PySCF, with all electrons in x2c-TZVPPall and diffuse functions. The polarisability is the electronic part alone, from the dipole in small static fields. The check that follows covers only the members that are marked as within it. On 16 measured polarisabilities (of hydrides, halides, three metallocenes and OsO4), ωB97M-V is off by a mean of 0.31 Å³ (3.6%), which passes the limit of 6% that was set beforehand, as do its trends."], "members": [{"member": "TiF2(NMe2) (X = F)", "ωB97M-V": 10.4}, {"member": "TiCl2(NMe2) (X = Cl)", "ωB97M-V": 14.9}, {"member": "Ti(NH2)2(NMe2) (X = NH2, amido)", "ωB97M-V": 14.2}, {"member": "Ti(NMe2)(OH)2 (X = OH, hydroxo)", "ωB97M-V": 12.3}]}]}